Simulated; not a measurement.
{"formula": "SrLa4Al4TiO15", "space_group": "Cmmm", "property": "elastic stiffness", "method": {"name": "r²SCAN, from the stresses under strains of about 1% with the atoms relaxed, at 0 K", "program": "dft", "known_error": "In our tests of r²SCAN on semiconductors and insulators without moments, the bulk modulus was typically 6% from the measured one (167 crystals), and the shear modulus 4%, mostly too high (57)."}, "notes": ["The constants are the independent ones, in Voigt's notation, with x along a and y in the plane of a and b.", "The first three moduli are a polycrystal's, as Hill's means of Reuss's and Voigt's bounds, and they give the sound speeds and the Debye temperature. The hydrostatic bulk modulus is a single crystal's, in the limit of zero pressure. The minimum conductivity is Cahill's estimate of what vibrations alone would carry in the same solid fully disordered, at high temperature, and isn't the crystal's.", "An elastically stable crystal can still have unstable vibrations.", "The remaining notes are on the crystal's structure and ground state.", "In a wide-gap oxide of Ti, V, Nb, Ta, Mo or W, the gap in r²SCAN is typically 0 to 15% below the measured edge of absorption, by our tests."], "values": {"bulk_modulus_GPa": 206, "shear_modulus_GPa": 136, "young_modulus_GPa": 335, "poisson_ratio": 0.23, "elastically_stable": true, "elastic_constants_GPa": {"C11": 397, "C12": 83.7, "C13": 131, "C22": 403, "C23": 133, "C33": 357, "C44": 157, "C55": 157, "C66": 108}, "density_g_per_cm3": 6.23, "hydrostatic_bulk_modulus_GPa": 206, "bulk_modulus_bounds_GPa": [206, 206], "shear_modulus_bounds_GPa": [134, 138], "universal_anisotropy_index": 0.16, "bulk_over_shear_modulus": 1.51, "young_moduli_along_x_y_z_GPa": [345, 350, 285], "linear_compressibilities_along_x_y_z_per_TPa": [1.65, 1.61, 1.6], "longitudinal_sound_speed_km_per_s": 7.88, "transverse_sound_speed_km_per_s": 4.68, "mean_sound_speed_km_per_s": 5.18, "debye_temperature_K": 692, "minimum_lattice_thermal_conductivity_W_per_m_K": 1.9}, "structure": {"cell": {"a": 5.378, "b": 26.954, "c": 3.822}, "sites": [["Sr", "2a", 0, 0, 0], ["La", "4i", 0, 0.2, 0], ["La", "4i", 0, 0.3973, 0], ["Al", "4j", 0, 0.1013, 0.5], ["Al", "4j", 0, 0.2992, 0.5], ["Ti", "2c", 0.5, 0, 0.5], ["O", "2b", 0.5, 0, 0], ["O", "4f", 0.25, 0.25, 0.5], ["O", "4i", 0, 0.1031, 0], ["O", "4i", 0, 0.2998, 0], ["O", "8q", 0.2485, 0.4478, 0.5], ["O", "8q", 0.2487, 0.3491, 0.5]], "relaxed_in": "r²SCAN", "starting_structure": "a calculated one from the Alexandria database"}, "ground_state": {"method": "r²SCAN", "program": "dft", "energy_above_hull_meV_per_atom": 9, "magnetic_order": "none"}, "run_times": {"this_property": ["r²SCAN relaxation in a fixed cell for the elastic constants, 6 runs (25 atoms, 80 k-points): from 16 s (4 steps) to 26 s (5 steps) on 16 vCPUs (AMD EPYC), summing to 2.0 min."]}}